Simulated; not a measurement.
{"formula": "LiGeBO4", "space_group": "I-4", "property": "point defect", "of": {"defect": "Ge on Li's site"}, "method": {"name": "r²SCAN supercell at one k-point, searched from several starting structures in PBEsol, corrected for its size, and set against HSE06's band edges", "program": "VASP 6.6.1, with our DFT code for the band edges and the permittivity, and pydefect 0.10.1 for the correction"}, "notes": ["Charges from +3 to −1 were calculated, in a supercell of 91 atoms whose images lie 10.1 Å apart. There, at one mean-value k-point, away from Γ, VASP relaxed 20 defect structures with PBEsol, and then, with r²SCAN, the best at each charge that the defect held. A relaxation stops, often at its first step in the second functional, once it is predicted to gain under 4 meV more in the first or 8 meV in the second, and that gain is counted. One that runs out of steps may have up to 50 meV left. The size correction (after Kumagai and Oba) uses a static permittivity of 6.0 to 6.9 by axis.", "The remaining notes are on the crystal's structure and ground state.", "The gap in r²SCAN is typically 20 to 30% too narrow, by our tests."], "caution": "Some of these results are doubtful; see the notes after them.", "structure": {"cell": {"a": 4.496, "c": 6.909}, "sites": [["Li", "2a", 0, 0, 0], ["Ge", "2b", 0, 0, 0.5], ["B", "2c", 0, 0.5, 0.25], ["O", "8g", 0.1706, 0.287, 0.3679]], "relaxed_in": "r²SCAN", "starting_structure": "a measured one from the Crystallography Open Database"}, "values": {"host_band_gap_eV": 6.79, "stable_charges": [3, 1, -1], "further_charges_may_be_stable": true, "transition_levels": [{"charges": "+3/+1", "above_valence_band_eV": 2.24, "below_conduction_band_eV": 4.55}, {"charges": "+1/-1", "above_valence_band_eV": 4.8, "below_conduction_band_eV": 1.99}], "formation_energy_with_fermi_level_at_valence_band_top_eV": {"+3": -5.52, "+2": -3.25, "+1": -1.04, "0": 4.39, "-1": 8.55}, "formation_energy_with_fermi_level_in_mid_gap_eV": 2.35, "growth_for_these_energies": {"favours_the_defect": "most", "chemical_potentials_from_elements_at_0_K_eV": {"Ge": 0.0, "Li": -2.49}, "in_equilibrium_with": ["elemental Ge", "solid GeO₂ from the Materials Project", "solid Li₃B₇O₁₂ from the Materials Project"]}, "opposite_growth": {"chemical_potentials_from_elements_at_0_K_eV": {"Ge": -3.36, "Li": -3.05}, "in_equilibrium_with": ["O₂ gas at 1000 K and 1 bar", "solid LiBO₂ from the Materials Project", "solid Li₂GeO₃ from the Materials Project"], "adds_to_formation_energy_eV": 2.81}, "capture_of_a_carrier": {"charge_before": 3, "captures": "electron", "zero_phonon_line_eV": 4.52, "relaxation_energy_eV": 1.37, "mean_phonon_energy_meV": 73, "huang_rhys_factor": 18.6, "classical_barrier_to_nonradiative_capture_eV": 1.81, "emission_peak_if_radiative_eV": 3.15, "emission_width_at_300_K_eV": 0.79}}, "ground_state": {"method": "r²SCAN", "program": "our DFT code", "energy_above_hull_meV_per_atom": 0, "magnetic_order": "none"}, "notes_on_the_results": {"notes": ["Aligned by the mean electrostatic potential, HSE06's valence-band top lies 0.88 eV below r²SCAN's, and its conduction-band bottom 0.38 eV above r²SCAN's, whose gap is 5.52 eV with the supercell's settings. Unless it is said below, a deep level stays put while those edges move, so its depth changes by that edge's shift.", "The level (+3/+1) takes more than one electron at once, but there the charge +2 lies 0.03 eV higher, so near that a negative U isn't shown. The level (+1/−1) takes more than one electron at once (negative U), and there the charge 0 lies 0.63 eV higher.", "At a charge of +3, it has 4 O at 1.82 Å, where Li had 4 O at 1.99 Å. At a charge of +1, it has 4 O at 2.17 Å, where Li had 4 O at 1.99 Å. At a charge of −1, it has 2 O at 1.98 to 2.17 Å, where Li had 4 O at 1.99 Å (of which 2 O are now 2.47 to 2.62 Å away), and lies 0.6 Å off the site, and one O atom has moved 1.1 Å off its site.", "At a charge of +3 the defect can capture an electron from the conduction-band bottom, which frees 4.52 eV. The atoms then move, by 2.1 amu^½ Å in mass-weighted distance, and give 1.37 eV to phonons, so the emission peaks at 3.15 eV. Of that relaxation, 0.33 eV is the correction for the cell's size, mostly for the ions' polarisation beyond it. The motion and its forces are only those within the cell. By the forces that set off that motion, the phonons' mean energy is 73 meV, and so the Huang–Rhys factor is 19. That makes the band 0.75 eV wide at half its height in the cold, and 0.79 eV at 300 K. The two states' parabolas cross 1.8 eV up, which is the classical barrier to capture without light. Any error in HSE06's gap passes into these energies. This capture is at the level (+3/+2), 2.27 eV above the valence-band top and 4.52 eV below the conduction-band bottom. That isn't among the levels above, since the state at a charge of +2 misses being stable by 0.03 eV where it comes nearest. In that state, with one unpaired electron and 35% of the atoms' spin on one Ge, it has 4 O at 1.98 Å, where Li had 4 O at 1.99 Å. Stiff modes rule the phonons' mean energy, so the Huang–Rhys factor is a lower bound. The electron is taken from its band's edge, though by this method it first traps itself in this crystal, by 0.52 eV, which would lower the zero-phonon line by as much. In our tests in GaN, this method's emission peaks were 0.15 to 0.9 eV too low.", "O₂ is taken as no richer than at 1000 K and 1 bar, and all else is at 0 K. With the Fermi level less than 1.84 eV above the valence-band top its energy is below zero, so it would form until it had pushed the Fermi level back.", "The size correction reaches 3.1 eV, so the energy at a charge of +3 and +2 is less sure. Only the nearest neighbours are listed, so longer bonds may be left out. HSE06 often makes so wide a gap too narrow, by a few tenths of an eV or, in the widest, by over 2 eV, so levels may lie further from one edge or both than is given, and one just inside the true gap may be missed. The edges' error also passes into the formation energies of charged states, and of those with a shallow or localised carrier."], "on_the_method": {"known_error": "This sort of defect wasn't checked systematically, but donors' levels deeper than 0.1 eV were 0.4 eV from measured ones on average, and anion vacancies' 0.6 eV; formation energies were 0.5 eV off for Schottky and Frenkel pairs, nearly all in halides, and a like calculation of neutral oxygen vacancies was 0.8 eV off."}}, "run_times": {"this_property": ["Our DFT code, r²SCAN single point (7 atoms, 5×5×5 k-mesh): 3 s on 4 vCPUs (AMD EPYC 9R45).", "Our DFT code, HSE06 single point with band energies (7 atoms, 75 k-points, bands at 3 k-points): 15 s on 16 vCPUs (AMD EPYC).", "Our DFT code, r²SCAN single point with band energies (7 atoms, 245 k-points, bands at 4 k-points): 6 s on 4 vCPUs (AMD EPYC).", "Our DFT code, r²SCAN DFPT Γ-point phonons, permittivity and Born charges with their ground state (7 atoms, 5×5×5 k-mesh, further k-points of its own for the field's response): 13 s on 4 vCPUs (AMD EPYC 9R45).", "pydefect, finite-size charge corrections, 23 runs: 2 to 3 s each on 4 vCPUs (Intel Xeon), summing to 47 s.", "Its runs, timed or not, include those on the perfect crystal, and any on an element, but not those behind its hull of competing phases."]}}